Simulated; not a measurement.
{"fragment": "Ir(CH2CHCH2)3", "formula": "IrC9H15", "covered_by": "CH2CHCH2*, 3 in the cell, or 1.9 a nm²", "face": "Ir(111)", "about": "Part of a network of reactions for the thermal atomic layer deposition of Ir on itself. The slab was cut from the crystal at rev-vdW-DF2's lattice (a = 3.859 Å), and is 11.1 Å thick, with its lowest 67% of atoms held. In rev-vdW-DF2's tests of this slab with Cl, CO and an adatom, a finer k-mesh than the energies' moved an energy of adsorption by up to 0.02 eV (1.0%), a wider cell (where the site was the same) by 0.05 eV (2.3%), and more held layers by 0.06 eV (2.9%), where the percentages are of those energies' mean size.", "method": "Plane-wave PAW DFT in our DFT code. rev-vdW-DF2 made the structures and vibrations, from starts that learned potentials proposed, and r²SCAN+rVV10, optB88-vdW and RPBE are single points on those structures. optB88-vdW is close kin to rev-vdW-DF2, so their agreement shows little. RPBE has no dispersion, so it binds large fragments too weakly, to the slab and to each other. A star marks what is adsorbed. Energies are electronic, with no zero-point energy unless they say so. PET-MAD ran with D3 dispersion. The slab is Ir150, with its lowest 100 atoms held, in a cell of 1.61 nm² by 32.5 Å, with a dipole correction. Its k-mesh is 2×2 shifted for structures and 3×3 shifted for energies, which are extrapolated from a Gaussian smearing of 0.2 eV. Each energy had a search for lower electronic states. rev-vdW-DF2's also tested for a magnet, and the other methods have spin only where it found one. In a bond or a structure the slab's atoms are marked (s) and the layer's (l), and z is from the slab's highest atom under the layer alone. Atoms count as bonded within 1.22 times the sum of their covalent radii plus 0.1 Å, and hollows of different stacking aren't told apart. Wavenumbers are with the slab held still, so by the reduced mass the stretch of a bond to one of its atoms is too low, by up to about half where that atom is much the lighter. The layer is held still too, so the stretch of a heavy atom's bond to one of its light atoms can be several times too low. The layer's copies are spectators, and whatever the equation names is added to them. Every structure has that same count, which stay whole on the slab but are arranged anew, and its energy is taken against the layer alone, as its own search arranged it, which needn't be the lowest way. What is added can squeeze the spectators into the rest of a small cell, which can cost more than on a wide face at this coverage. Only a metal atom that is added, bare or in a complex, may bond to spectators, and not if one of its ligands is their like. Any other bond to one counts as another species, and so as another step. Whether such a layer would form, or last at a process's temperature, isn't tested here.", "the_layer_alone_in_rev-vdW-DF2": {"copies_by_their_bonds": {"C to 1 Ir (×3)": 3}}, "known_errors": ["Against 9 binding energies of H, O and small molecules on Ru, Rh and Ir, derived from measurements, the mean absolute error was 0.33 eV (29% of the mean size) in rev-vdW-DF2, 0.49 (43%) in r²SCAN+rVV10, 0.33 (29%) in optB88-vdW and 0.29 (25%) in RPBE. In rev-vdW-DF2, all of them were too strong. RPBE's error is mostly that of NH₃ and two alkanes, which it binds too weakly or not at all. In rev-vdW-DF2, 7 differences between them of over 0.2 eV (0.61 on average) were 25% off, and 100% had the right sign. So rev-vdW-DF2 missed our pass mark (0.2 eV and 25%, with differences under 50% off and 85% right in sign). Trends between faces are barely tested. No measured case had a halogen, a precursor or a large ligand, or was on Mo or a compound.", "In all 26 whole reactions that were checked against tabulated enthalpies (of metal halides, carbonyls and RuO₄), all four methods put the way from the gaseous precursor to the film too far uphill, by a mean 1.6 to 1.9 eV a molecule (47% to 57% of the mean size). Their spread doesn't show this error, and how it's shared among the steps is unknown.", "That check is of clean faces. Among spectators only two values were checked, water's binding among O on Ru and CO's barrier to burning among O on Rh (with 0.44 of a layer, against the measured 0.5), and the mean absolute error was 0.18 eV (20% of the mean size) in rev-vdW-DF2, 0.33 (37%) in r²SCAN+rVV10, 0.18 (21%) in optB88-vdW and 0.27 (30%) in RPBE. These are too few for a pass.", "A lower arrangement may exist. A fragment that is no step's reactant has seldom had such a start.", "Of 161 random states and tops on covered faces, a search twice as long from another seed found one lower by over 0.1 eV for 29 (18%), by 1.12 eV at most, and only a higher one for 25. It found one for 1 of the 2 that had none.", "In 14 random cases with no spin in the narrower cells, VASP's r²SCAN+rVV10 gave the saddles' heights over their two ends within 0.008 eV of this program's on average (1.0% of their mean size), and 0.04 eV at worst."], "search": "The learned potential PET-MAD relaxed 56 starts, and then 32 changes to the lowest. The starts brought the free molecule down onto the layer or into a hole in it, or took its poses from the clean face, so a lower form may lie behind a barrier. Another learned potential relaxed the lowest again. DFT relaxed 6 of the proposed structures. The given state is from one that was taken from the path of a step.", "reaction": "Ir(CH2CHCH2)3(g) → Ir(CH2CHCH2)3*", "its_energy_eV": {"covered": {"rev-vdW-DF2": -1.05, "r²SCAN+rVV10": -1.41, "optB88-vdW": -1.16, "RPBE": 1.31, "range": "2.72 eV, 221% of their mean size (0.36 eV without RPBE)", "signs": "differ, but only by RPBE's"}, "clean": {"rev-vdW-DF2": -1.47, "r²SCAN+rVV10": -1.8, "optB88-vdW": -1.54, "RPBE": 0.05}}, "rise_from_the_clean_face_eV": {"rev-vdW-DF2": 0.42, "r²SCAN+rVV10": 0.39, "optB88-vdW": 0.38, "RPBE": 1.26, "range": "0.88 eV, 144% of their mean size (0.04 eV without RPBE)", "signs": "agree"}, "in_rev-vdW-DF2": {"bonded": "C to 1 Ir (×2)", "bonded_on_the_clean_face": "C to 1 Ir (×2)", "bonds_to_the_slab_Å": {"C7–Ir(s)": [2.12], "C23–Ir(s)": [2.07]}, "own_bonds_Å": {"Ir1–C2": 2.13, "Ir1–C5": 2.21, "C2–C5": 1.43, "C5–C7": 1.49, "Ir1–C10": 2.19, "Ir1–C13": 2.17, "C10–C13": 1.42, "Ir1–C15": 2.26, "C13–C15": 1.42, "Ir1–C18": 2.21, "Ir1–C21": 2.12, "C18–C21": 1.41, "Ir1–C23": 2.44, "C21–C23": 1.49, "Ir1–H24": 1.88, "C23–H24": 1.22}, "bader_charge_e": -0.0, "bader_charges_e": {"Ir1": 0.54, "C2": -0.1, "C5": -0.06, "C7": -0.09, "C10": -0.13, "C13": -0.07, "C15": -0.1, "C18": -0.09, "C21": -0.1, "C23": -0.14}, "work_function_eV": {"the_layer_alone": 4.51, "with_it": 3.81}, "wavenumbers_cm-1": "47 52 63 68 99 155 171 179 219 241 277 285 293 297 326 352 369 394 418 481 526 554 568 572 648 673 756 782 809 824 851 879 881 894 919 939 948 951 964 978 992 1002 1015 1056 1074 1124 1150 1177 1195 1196 1200 1324 1339 1356 1382 1405 1432 1451 1461 1472 1876 2840 2860 2895 2915 2933 2947 2999 3025 3030 3039 3059 3072 3107 3122", "to_the_nearest_spectators_Å": ["H11–H(l) 2.01", "H14–H(l) 2.13", "H6–H(l) 2.14"], "structure_Å": "Ir1 0.00 0.00 3.03; C2 1.64 -0.84 4.11; H3 2.16 -0.09 4.71; H4 1.36 -1.73 4.69; C5 1.97 -0.96 2.73; H6 1.77 -1.94 2.27; C7 3.08 -0.22 2.07; H8 3.16 0.82 2.44; H9 4.04 -0.72 2.33; C10 -0.78 -2.04 3.05; H11 -0.99 -2.50 2.07; H12 -0.15 -2.65 3.71; C13 -1.75 -1.15 3.58; H14 -2.62 -0.90 2.97; C15 -1.43 -0.40 4.74; H16 -2.10 0.40 5.05; H17 -0.81 -0.83 5.53; C18 0.51 1.92 4.00; H19 -0.34 2.25 4.60; H20 1.47 1.95 4.50; C21 0.46 2.02 2.59; H22 1.37 2.22 2.00; C23 -0.89 2.00 1.96; H24 -1.33 0.87 2.03; H25 -1.64 2.54 2.56; Ir(s) 3.01 -0.26 -0.05; Ir(s) -1.08 2.12 -0.10; H(l) -1.95 -4.17 2.62; H(l) -4.68 -1.29 2.56; H(l) 2.96 -3.71 2.47"}, "notes": ["Ir(CH2CHCH2)3* is bound differently on the clean face (C to 1 Ir (×2)), so the two faces' values are of unlike states."], "run_times": ["a search for a fragment's layers with the learned potential PET-MAD (246 atoms): 9,008 s on 16 vCPUs (AMD EPYC).", "anneals by molecular dynamics, and relaxations with a learned potential, and not DFT (174 atoms): 111 s on one shared H100.", "relaxations with a learned potential, and not DFT, 2 runs (174 to 199 atoms): 2 to 3 s each on one shared H100.", "rev-vdW-DF2 relaxation of a slab in our DFT code, 10 runs (174 to 199 atoms): 486 to 5,872 s each on 16 vCPUs (AMD EPYC, Intel Xeon).", "a run of our DFT code that needed more memory, 3 runs (174 to 199 atoms): 350 to 851 s each on 16 vCPUs (AMD EPYC, Intel Xeon).", "rev-vdW-DF2 single point on a slab in our DFT code, with a search for lower electronic states, 3 runs (174 to 199 atoms): 725 to 856 s each on 32 vCPUs (AMD EPYC).", "a search for a fragment's poses with the learned potential PET-MAD (175 atoms): 2,022 s on 16 vCPUs (AMD EPYC).", "a search for a fragment's poses among spectators with the learned potential PET-MAD (199 atoms): 1,055 s on 16 vCPUs (Intel Xeon).", "r²SCAN+rVV10 single point on a slab in our DFT code, with a search for lower electronic states, 2 runs (174 to 199 atoms): 1,553 to 2,036 s each on 16 vCPUs (Intel Xeon).", "optB88-vdW single point on a slab in our DFT code, with a search for lower electronic states, 2 runs (174 to 199 atoms): 332 to 409 s each on 16 vCPUs (AMD EPYC).", "RPBE single point on a slab in our DFT code, with a search for lower electronic states, 2 runs (174 to 199 atoms): 229 to 940 s each on 16 vCPUs (Intel Xeon).", "rev-vdW-DF2 single point on a slab in our DFT code, with a search for lower electronic states (174 atoms): 146 s on 16 vCPUs (AMD EPYC).", "rev-vdW-DF2 force constants of an adsorbate by finite differences in our DFT code, 5 runs (199 atoms): 1,634 to 5,868 s each on 16 vCPUs (AMD EPYC, Intel Xeon)."]}